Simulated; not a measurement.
{"formula": "TiPd5Cu4", "space_group": "P4/mmm", "property": "Bader charges", "method": {"name": "r²SCAN, with Bader's analysis of the density", "program": "our DFT code", "known_error": "In our tests on over 100 crystals, our DFT code's and VASP's mean charges of an element differed by 0.01 e in the median, and by about 0.3 e at most, in perchlorates, where our DFT code's match a calculation with all the electrons."}, "notes": ["Sites are numbered by element in the order of the structure's list, and are given only where an element's atoms differ by 0.05 e or more.", "A Bader charge is not an oxidation state: in a salt it's usually smaller, and in an alloy it also counts how the atoms share the space.", "Our own script averages the atoms' charges, and gives any maximum of the density on a bond between two like atoms of a non-metal or metalloid to those atoms.", "Electrons between the atoms, as in an electride, count as an atom's unless the density has a maximum there."], "values": {"mean_charges_e": {"Ti": 1.55, "Pd": -0.47, "Cu": 0.2}, "charges_of_unlike_sites_e": {"Pd1": -0.26, "Pd2": -0.78, "Pd3": -0.27, "Cu1": 0.16, "Cu2": 0.24}, "mean_basin_volumes_Å3": {"Ti": 9.2, "Pd": 16.5, "Cu": 11.3}}, "structure": {"cell": {"a": 3.116, "c": 14.103}, "sites": [["Ti", "1a", 0, 0, 0], ["Pd", "1d", 0.5, 0.5, 0.5], ["Pd", "2h", 0.5, 0.5, 0.1021], ["Pd", "2h", 0.5, 0.5, 0.3011], ["Cu", "2g", 0, 0, 0.2056], ["Cu", "2g", 0, 0, 0.4017]], "relaxed_in": "r²SCAN", "starting_structure": "a calculated one from the Alexandria database"}, "ground_state": {"method": "r²SCAN", "program": "our DFT code", "energy_above_hull_meV_per_atom": 65, "magnetic_order": "none"}, "run_times": {"this_property": ["Our DFT code, r²SCAN single point with Bader charges (10 atoms, 676 k-points): 38 s on 4 vCPUs (Intel Xeon)."]}}